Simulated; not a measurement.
{"formula": "C8H7Br3N2O3", "space_group": "P-1", "property": "refractive index and optical absorption", "method": {"name": "r²SCAN+rVV10 by independent particles, moved to HSE06's gap, without excitons, local fields, phonons or spin–orbit coupling", "program": "dft", "known_error": "In our tests on three crystals of molecules or rare-gas atoms the refractive index was 6 to 9% too high, partly because their relaxed cells are denser than the measured ones."}, "notes": ["Local fields, which are strong in a molecule or a molecular ion, would lower the index most along its bonds, and can halve the birefringence, though they hardly changed a carbonate's.", "The onsets rest on HSE06's gap, which is too narrow in such crystals, and leave out excitons, which lower a real edge and so take back much of that error, or reverse it. In our two tests, that gap lay 0.3 and 0.4 eV above the measured edge of absorption.", "Coordinates of k are in the reciprocal axes of the conventional cell.", "The remaining notes are on the crystal's structure and ground state.", "In a crystal of molecules, the gap in r²SCAN+rVV10 was typically 35 to 45% narrower than by G₀W₀ in our tests."], "caution": "The crystal's structure or ground state is in some doubt; see the notes after the results.", "values": {"refractive_index_at_long_wavelengths": 1.75, "electronic_permittivity": 3.07, "refractive_index_at_589_nm": 1.79, "refractive_index_at_589_nm_by_polarisation": {"at 24° from b": 1.58, "at 25° from a": 1.87, "at 19° from c": 1.91}, "birefringence_at_long_wavelengths": 0.288, "birefringence_at_589_nm": 0.331, "abbe_number": 25, "onset_of_direct_absorption_at_1_per_μm_eV": 4.15, "onset_above_band_gap_eV": 0.05, "onset_of_direct_absorption_at_10_per_μm_eV": 4.42, "direct_absorption_at_589_nm_per_μm": 0, "efficiency_of_an_ideal_solar_cell_0.5_μm_thick_by_direct_absorption_percent": 0.0}, "structure": {"cell": {"a": 6.643, "b": 7.725, "c": 11.691, "alpha": 89.77, "beta": 88.91, "gamma": 99.95}, "sites": [["C", "2i", 0.1335, 0.493, 0.1823], ["C", "2i", -0.0446, 0.16, 0.6302], ["C", "2i", -0.115, 0.6444, 0.9118], ["C", "2i", 0.0652, 0.7796, 0.4819], ["C", "2i", 0.1197, 0.324, 0.485], ["C", "2i", 0.1986, 0.4173, 0.38], ["C", "2i", 0.1522, 0.2297, 0.6624], ["C", "2i", 0.1025, 0.7386, 0.9245], ["H", "2i", -0.1699, 0.5826, 0.9938], ["H", "2i", 0.2123, 0.2579, 0.1054], ["H", "2i", -0.0396, 0.4083, 0.8377], ["H", "2i", 0.0774, 0.6465, 0.6985], ["H", "2i", 0.2914, 0.559, 0.1889], ["H", "2i", 0.0083, 0.8651, 0.0507], ["H", "2i", 0.3958, 0.3974, 0.5772], ["O", "2i", 0.1327, 0.8638, 0.0054], ["O", "2i", 0.3791, 0.4921, 0.3729], ["O", "2i", 0.246, 0.7089, 0.8676], ["N", "2i", -0.0693, 0.5844, 0.7073], ["N", "2i", 0.249, 0.327, 0.5754], ["Br", "2i", 0.2422, 0.9842, 0.2817], ["Br", "2i", 0.3034, 0.8314, 0.5659], ["Br", "2i", 0.2809, 0.1955, 0.7986]], "relaxed_in": "r²SCAN+rVV10", "starting_structure": "a measured one from the Crystallography Open Database"}, "ground_state": {"method": "r²SCAN+rVV10", "program": "dft", "energy_above_hull_meV_per_atom": 272, "magnetic_order": "none"}, "notes_on_the_results": {"notes": ["Every transition is moved up by 0.76 eV, which makes the least direct gap 4.10 eV, as in HSE06. That is also its band gap, to within 0.02 eV.", "The transition across r²SCAN+rVV10's least direct gap, at the zone-boundary point k = (0, 0, 0.5), is forbidden or nearly so: its Kane energy 2|p|²/m is under 0.01 eV. The first transition at that point whose mean Kane energy is 1 eV or more lies 0.48 eV higher.", "Some polarisation reaches 1 per μm at 4.12 eV, and at 4.65 eV all of them do, a spread of 0.53 eV. The first polarisation lies at 34° from c and the last at 49° from b, 88° apart.", "Up to 11 eV, the mean ε₂, smoothed by 0.1 eV, has peaks of 2.9 at 4.7 eV, 1.7 at 6.8 eV and 3.2 at 9.8 eV.", "The remaining notes are on the crystal's structure and ground state.", "The crystal's relaxation moved far from the starting structure.", "Started from a learned potential's guess instead, DFT relaxes the crystal into another form, with space group P-1 and 12.29 Å³ per atom, which is 13 meV per atom lower, and which the energy above the hull doesn't count."]}, "run_times": {"this_property": ["HSE06 single point with band energies (46 atoms, 12 k-points, bands at 7 k-points): 51 s on 16 vCPUs (Intel Xeon).", "r²SCAN+rVV10 single point with independent-particle optics (46 atoms, 32 k-points, 218 bands, k·p interpolation between the k-points): 97 s on 16 vCPUs (Intel Xeon).", "r²SCAN+rVV10 single point with independent-particle optics (46 atoms, 32 k-points, 1 k-point for the optics, 70 empty bands): 24 s on 16 vCPUs (AMD EPYC).", "Together these used 46 vCPU-minutes."]}}